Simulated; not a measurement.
{"formula": "Ca2Ag3AuAl4", "space_group": "P-4m2", "property": "Mössbauer parameters", "of": {"nucleus": "197Au"}, "method": {"name": "r²SCAN", "program": "dft", "known_error": "Those of linear gold(I) were 11 to 38% too small, and those of square-planar gold(III) up to 1.9 mm/s off, most of all where the measured one is near zero."}, "notes": ["Spin–orbit coupling is left out, which can move the gradients at and beside Au. In our tests it moved some heavy elements' by next to nothing, and Bi's in Bi₂Se₃ by over half.", "The line was fitted to shifts from −1.47 to +2.45 mm/s, so one outside that range may be further off."], "structure": {"cell": {"a": 4.367, "c": 10.788}, "sites": [["Ca", "2g", 0, 0.5, 0.249], ["Ag", "1a", 0, 0, 0], ["Ag", "2g", 0, 0.5, 0.6373], ["Au", "1b", 0.5, 0.5, 0], ["Al", "1c", 0.5, 0.5, 0.5], ["Al", "1d", 0, 0, 0.5], ["Al", "2g", 0, 0.5, 0.8735]], "relaxed_in": "r²SCAN", "starting_structure": "a calculated one from the Alexandria database"}, "values": {"sites": {"Au": {"isomer_shift_mm_per_s": null, "quadrupole_splitting_mm_per_s": 0.24, "Vzz_1e21_V_per_m2": 2.22, "asymmetry": 0, "Vzz_axis": "along c"}}}, "ground_state": {"method": "r²SCAN", "program": "dft", "energy_above_hull_meV_per_atom": 71, "magnetic_order": "none"}, "notes_on_the_results": {"notes": ["The parameters are for atoms at rest. Velocities are for the γ ray of 77.3 keV. The splitting has the sign of eQVzz, for the ground level's tabulated quadrupole moment Q of +547 mb (Stone, IAEA, INDC(NDS)-0833, 2021).", "At Au the isomer shift comes out as +4.67 mm/s.", "At Au, a coarser mesh of k-points changes the quadrupole splitting by 0.02 mm/s.", "By Löwdin's projections in the DFT code, Au's d orbitals hold 9.60 electrons, and dxy + dx²−y² − (dxz + dyz)/2 − dz² is −0.01, with z along the axis of Vzz. These counts move charge from anions to cations, so they compare only between sites with like neighbours, and to about 0.03 electron. A positive imbalance makes Vzz more positive, but uneven p orbitals, which aren't counted, often outweigh it.", "The isomer shift is against a source in Pt, from the density at the nucleus by a straight line that is fitted to the measured shifts of 12 sites. It misses those by nearly a fifth of their range, so the shift isn't given as a value."]}, "run_times": {"this_property": ["r²SCAN single point with electric field gradients (10 atoms, 1,960 k-points): 91 s on 4 vCPUs (Intel Xeon).", "r²SCAN single point with electric field gradients on a coarser k-mesh as a check (10 atoms, 968 k-points): 28 s on 4 vCPUs (Intel Xeon).", "r²SCAN single point (10 atoms, 432 k-points): 38 s on 4 vCPUs (AMD EPYC).", "Together these used 10 vCPU-minutes."]}}